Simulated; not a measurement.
{"fragment": "CN", "formula": "CN", "covered_by": "SiCl*, 9 in the cell, or 8.6 a nm²", "face": "δ-Ni₂Si(100)", "about": "Part of a network of reactions for the thermal atomic layer deposition of Ni2Si on itself. The slab was cut from the crystal at rev-vdW-DF2's lattice (a = 5.016, b = 3.715, c = 7.040 Å), and is 6.9 Å thick, with its lowest 44% of atoms held and Ni outermost. In rev-vdW-DF2 it had the lowest surface energy, by only 1 to 3%, of 57 endings of 9 low-index faces that aren't polar, each in its smallest cell, at chemical potentials midway between those of the film's equilibria with its two neighbouring solids. In rev-vdW-DF2's tests of this slab with Cl, CO and an adatom, a finer k-mesh than the energies' moved an energy of adsorption by up to 0.007 eV (0.5%), a wider cell (where the site was the same) by 0.009 eV (0.7%), and more held layers by 0.07 eV (5.0%), where the percentages are of those energies' mean size. The film is taken to be this form of the crystal, though it may grow in another, or be amorphous.", "method": "Plane-wave PAW DFT in our DFT code. rev-vdW-DF2 made the structures and vibrations, from starts that learned potentials proposed, and r²SCAN+rVV10, optB88-vdW and RPBE are single points on those structures. optB88-vdW is close kin to rev-vdW-DF2, so their agreement shows little. RPBE has no dispersion, so it binds large fragments too weakly, to the slab and to each other. A star marks what is adsorbed. Energies are electronic, with no zero-point energy unless they say so. PET-MAD ran with D3 dispersion. The slab is Ni48Si24, with its lowest 32 atoms held, in a cell of 1.05 nm² by 25 Å, with a dipole correction. Its k-mesh is 2×2 shifted for structures and 3×3 for energies, which are extrapolated from a Gaussian smearing of 0.2 eV. Each energy had a search for lower electronic states. rev-vdW-DF2's also tested for a magnet, and the other methods have spin only where it found one. In a bond or a structure the slab's atoms are marked (s) and the layer's (l), and z is from the slab's highest atom under the layer alone. Atoms count as bonded within 1.22 times the sum of their covalent radii plus 0.1 Å, and hollows of different stacking aren't told apart. Wavenumbers are with the slab held still, so by the reduced mass the stretch of a bond to one of its atoms is too low, by up to about half where that atom is much the lighter. The layer is held still too, so the stretch of a heavy atom's bond to one of its light atoms can be several times too low. The layer's copies are spectators, and whatever the equation names is added to them. Every structure has that same count, which stay whole on the slab but are arranged anew, and its energy is taken against the layer alone, as its own search arranged it, which needn't be the lowest way. What is added can squeeze the spectators into the rest of a small cell, which can cost more than on a wide face at this coverage. Only a metal atom that is added, bare or in a complex, may bond to spectators, and not if one of its ligands is their like. Any other bond to one counts as another species, and so as another step. Whether such a layer would form, or last at a process's temperature, isn't tested here.", "the_layer_alone_in_rev-vdW-DF2": {"copies_by_their_bonds": {"Si to 2 Ni": 5, "Si to 3 Ni": 2, "Si to 3 Ni and 1 Si": 1, "Si to 4 Ni and 3 Si": 1}, "contacts_of_bonding_length_between_copies": {"Cl–Si": 1, "Si–Si": 6}}, "known_errors": ["Against 9 binding energies of H, O and small molecules on Ru, Rh and Ir, derived from measurements, the mean absolute error was 0.33 eV (29% of the mean size) in rev-vdW-DF2, 0.49 (43%) in r²SCAN+rVV10, 0.33 (29%) in optB88-vdW and 0.29 (25%) in RPBE. In rev-vdW-DF2, all of them were too strong. RPBE's error is mostly that of NH₃ and two alkanes, which it binds too weakly or not at all. In rev-vdW-DF2, 7 differences between them of over 0.2 eV (0.61 on average) were 25% off, and 100% had the right sign. So rev-vdW-DF2 missed our pass mark (0.2 eV and 25%, with differences under 50% off and 85% right in sign). Trends between faces are barely tested. No measured case had a halogen, a precursor or a large ligand, or was on Mo or a compound.", "That check is of clean faces. Among spectators only two values were checked, water's binding among O on Ru and CO's barrier to burning among O on Rh (with 0.44 of a layer, against the measured 0.5), and the mean absolute error was 0.18 eV (20% of the mean size) in rev-vdW-DF2, 0.33 (37%) in r²SCAN+rVV10, 0.18 (21%) in optB88-vdW and 0.27 (30%) in RPBE. These are too few for a pass.", "A lower arrangement may exist. A fragment that is no step's reactant has seldom had such a start.", "Of 161 random states and tops on covered faces, a search twice as long from another seed found one lower by over 0.1 eV for 29 (18%), by 1.12 eV at most, and only a higher one for 25. It found one for 1 of the 2 that had none.", "In 14 random cases with no spin in the narrower cells, VASP's r²SCAN+rVV10 gave the saddles' heights over their two ends within 0.008 eV of this program's on average (1.0% of their mean size), and 0.04 eV at worst."], "search": "The learned potential PET-MAD relaxed 64 starts, and then 32 changes to the lowest. Some were set aside, as it bonded to a spectator (23 starts); a spectator broke up (14 starts); a spectator rose out of contact with the slab (1 start). Another learned potential relaxed the lowest again. DFT relaxed 5 of the proposed structures.", "reaction": "CH4(g) + NH3(g) → CN* + 3.5 H2(g)", "its_energy_eV": {"covered": {"rev-vdW-DF2": 3.55, "r²SCAN+rVV10": 4.01, "optB88-vdW": 3.45, "RPBE": 4.4, "range": "0.95 eV, 25% of their mean size (0.56 eV without RPBE)", "signs": "agree"}, "clean": {"rev-vdW-DF2": 1.95, "r²SCAN+rVV10": 2.12, "optB88-vdW": 1.88, "RPBE": 2.44}}, "rise_from_the_clean_face_eV": {"rev-vdW-DF2": 1.6, "r²SCAN+rVV10": 1.89, "optB88-vdW": 1.56, "RPBE": 1.96, "range": "0.40 eV, 23% of their mean size (0.33 eV without RPBE)", "signs": "agree"}, "in_rev-vdW-DF2": {"bonded": "C to 1 Ni; N to 1 Ni", "bonded_on_the_clean_face": "C to 1 Ni; N to 1 Ni", "bonds_to_the_slab_Å": {"C1–Ni(s)": [1.82], "N2–Ni(s)": [2.01]}, "own_bonds_Å": {"C1–N2": 1.19}, "bader_charge_e": -0.61, "bader_charges_e": {"C1": 0.63, "N2": -1.24}, "work_function_eV": {"the_layer_alone": 5.38, "with_it": 5.69}, "wavenumbers_cm-1": "209 257 329 360 432 1936", "to_the_nearest_spectators_Å": ["N2–Si(l) 2.72", "C1–Si(l) 2.87", "N2–Cl(l) 2.87"], "structure_Å": "C1 0.00 0.00 0.87; N2 0.78 -0.68 1.45; Ni(s) -1.01 1.10 -0.16; Ni(s) 1.77 -1.49 -0.10; Si(l) 3.50 -0.87 1.40; Si(l) -0.51 2.77 1.39; Cl(l) -1.56 -2.20 2.10"}, "run_times": ["a search for a fragment's layers with the learned potential PET-MAD (100 atoms): 3,895 s on 16 vCPUs (AMD EPYC).", "anneals by molecular dynamics, and relaxations with a learned potential, and not DFT (90 atoms): 187 s on one shared H100.", "relaxations with a learned potential, and not DFT, 2 runs (90 to 92 atoms): 1 s each on one shared H100.", "rev-vdW-DF2 relaxation of a slab in our DFT code, 10 runs (90 to 92 atoms): 80 to 247 s each on 16 vCPUs (AMD EPYC, Intel Xeon).", "rev-vdW-DF2 single point on a slab in our DFT code, with a search for lower electronic states, 3 runs (90 to 92 atoms): 52 to 400 s each on 16 vCPUs (AMD EPYC, Intel Xeon).", "a search for a fragment's poses with the learned potential PET-MAD (74 atoms): 157 s on 16 vCPUs (AMD EPYC).", "a search for a fragment's poses among spectators with the learned potential PET-MAD (92 atoms): 676 s on 16 vCPUs (Intel Xeon).", "r²SCAN+rVV10 single point on a slab in our DFT code, with a search for lower electronic states, 2 runs (90 to 92 atoms): 219 to 297 s each on 16 vCPUs (AMD EPYC, Intel Xeon).", "optB88-vdW single point on a slab in our DFT code, with a search for lower electronic states, 2 runs (90 to 92 atoms): 70 to 81 s each on 16 vCPUs (AMD EPYC).", "RPBE single point on a slab in our DFT code, with a search for lower electronic states, 2 runs (90 to 92 atoms): 47 to 50 s each on 16 vCPUs (AMD EPYC).", "rev-vdW-DF2 force constants of an adsorbate by finite differences in our DFT code (92 atoms): 397 s on 16 vCPUs (Intel Xeon)."]}